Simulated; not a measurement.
{"formula": "RbMnPuSe3", "space_group": "P2_1/m", "property": "relaxed structure and formation energy", "method": {"name": "r²SCAN+rVV10", "program": "dft", "known_error": "On compounds of Pa to Cm in our tests, with or without rVV10, it missed over 50 measured formation enthalpies by 0.07 to 0.08 eV per atom and 147 volumes by 2.2% on average."}, "notes": ["A learned potential took the relaxation's first steps, and DFT finished it. No distortion of lower symmetry was looked for, except any that an order of spins or orbitals brings, so the crystal may be unstable against one.", "The values with spin–orbit coupling rest on a further run, with no atom moved and the spins started along c. All the others leave it out. With Pa to Cm we haven't tested the coupling's effect on the formation energy against measurement, and it can differ much between functionals and between programs.", "The hull is built from a list of measured and predicted phases of these elements, in the same method. Most of those were relaxed by a learned potential and then loosely by DFT, which in a few left the potential's cell as it was.", "In our tests the cohesive energies of 22 transition metals missed by 0.4 eV per atom on average, and a compound carries its elements' errors in proportion.", "In our tests the cohesive energies of Th to Cm missed by up to 1 eV per atom.", "The density takes Pu's mass number as 244.", "A label such as Se1 counts that element's sites, in the structure's order.", "Our list of phases has no other structure of this formula, so none was compared.", "A partly filled 5f shell has several states in r²SCAN, and a calculation can end in one that is up to 0.1 eV per atom above the lowest, with another gap and another ranking of the magnetic orders.", "The moments on plutonium are the spins alone, without the orbital moment, which opposes the spin and is usually as large or larger. The real moments on plutonium, and their order, may be quite different, or they may vanish. With five 5f electrons plutonium's real moment is about 1 μB at most, and with six it is zero, so a larger spin here doesn't mean a larger real moment.", "Plutonium has no stable isotope, so this crystal is radioactive.", "r²SCAN+rVV10 can choose the wrong magnetic order, or give one to a crystal that really has none."], "caution": "Some of these results are doubtful; see the notes after them.", "values": {"formation_energy_eV_per_atom": -1.519, "energy_above_hull_meV_per_atom": 21, "cohesive_energy_eV_per_atom": 4.2, "band_gap_eV": 0.65, "gap_is_direct": false, "least_direct_gap_eV": 0.69, "density_g_per_cm3": 5.59, "volume_Å3_per_atom": 30.75, "magnetic_order": "antiferromagnetic", "kind_of_order_is_decided_in_this_method": true, "net_moment_μB_per_formula_unit": 0.0, "formation_energy_with_spin_orbit_eV_per_atom": -1.507, "band_gap_with_spin_orbit_eV": 0.62, "dimensions_of_bonding": 3, "is_polar": false, "nearest_neighbours_Å": {"Mn–Se": 2.47, "Pu–Se": 2.88, "Rb–Se": 3.44}, "neighbours": {"Rb": "7 Se (2 at 3.44, 3 at 3.53 and 2 at 3.63 Å)", "Mn": "4 Se (1 at 2.47, 1 at 2.52 and 2 at 2.57 Å) and 2 Mn at 2.99 Å [MnSe₄ tetrahedron]", "Pu": "6 Se at 2.88 to 3.03 Å [PuSe₆ octahedron, angles 86 to 95°]", "Se1": "1 Mn at 2.47 Å, 2 Pu at 2.93 Å and 3 Rb at 3.53 Å", "Se2": "3 Pu (1 at 2.88 and 2 at 2.90 Å) and 2 Rb at 3.44 Å", "Se3": "3 Mn (1 at 2.52 and 2 at 2.57 Å), 1 Pu at 3.03 Å and 2 Rb at 3.63 Å"}, "shortest_distances_of_other_pairs_Å": {"Mn–Pu": 3.56}, "lowest_mixture_of_other_formulas": [{"formula": "Rb2Mn3Se4", "space_group": "Ibam", "share_of_atoms": 0.5, "formation_energy_eV_per_atom": -1.199, "structure_is_from": "the Materials Project"}, {"formula": "Pu2Se3", "space_group": "Pnma", "share_of_atoms": 0.278, "formation_energy_eV_per_atom": -1.929, "structure_is_from": "the Materials Project"}, {"formula": "RbPuSe2", "space_group": "R-3m", "share_of_atoms": 0.222, "formation_energy_eV_per_atom": -1.82, "structure_is_by_analogy": true}], "energy_above_that_mixture_meV_per_atom": 21}, "structure": {"cell": {"a": 9.216, "b": 4.276, "c": 9.8, "beta": 107.14}, "sites": [["Rb", "2e", 0.2063, 0.25, 0.2365], ["Mn", "2e", 0.0808, 0.25, 0.601], ["Pu", "2e", 0.6719, 0.25, 0.1436], ["Se", "2e", 0.1123, 0.25, 0.8604], ["Se", "2e", 0.5349, 0.25, 0.839], ["Se", "2e", 0.8024, 0.25, 0.4662]], "relaxed_in": "r²SCAN+rVV10", "before_relaxation": {"source": "a calculated one from the Alexandria database", "space_group": "P2_1/m", "cell": {"a": 9.349, "b": 4.264, "c": 10.024, "beta": 108.66}, "sites": [["Rb", "2e", 0.2092, 0.25, 0.2391], ["Mn", "2e", 0.0871, 0.25, 0.6086], ["Pu", "2e", 0.674, 0.25, 0.1484], ["Se", "2e", 0.1182, 0.25, 0.8635], ["Se", "2e", 0.5317, 0.25, 0.8483], ["Se", "2e", 0.8002, 0.25, 0.4624]]}}, "notes_on_the_results": {"notes": ["Through its 4 Se, Mn shares edges with 2 Mn and 2 Pu, and corners with 2 Mn (Mn–Se–Mn 113°) and 1 Pu. Through its 6 Se, Pu shares edges with 2 Mn and 4 Pu, and a corner with 1 Mn. That count leaves out Rb.", "The formation energy is relative to bcc Rb, antiferromagnetic δ-Mn (lower in r²SCAN+rVV10 than its usual form), distorted δ-Pu (not its usual form, antiferromagnetic in r²SCAN+rVV10, unlike the real metal) and trigonal Se.", "Its gap is called direct or indirect in the zone of the magnetic cell, which is twice as large as the crystal's primitive cell and folds its bands. r²SCAN puts the filled 5f levels of plutonium too high and the empty ones too low, so the real gap may be much wider than r²SCAN's.", "Spin–orbit coupling changes the gap by at most a third, and on average narrows the direct gaps by under a third of the least one, so the bands are taken not to be inverted by it. Its band edges weren't searched for again with spin–orbit coupling, so its gap with that may be too wide."]}, "run_times": {"relaxation_and_ground_state": ["The learned potential PET-OMat, first guess at the structure, which DFT may not use (12 atoms): 9 s on 4 vCPUs (AMD EPYC).", "r²SCAN+rVV10 single point, 8 runs (12 atoms, spin-polarised): from 2.5 min to 7.1 min (both of those: 36 k-points, light settings) on 4 vCPUs (Intel Xeon), summing to 31 min.", "r²SCAN+rVV10 single point, 28 runs (spin-polarised): from 61 s (12 atoms, 40 k-points, light settings) to 6.7 min (24 atoms, 18 k-points, light settings) on 16 vCPUs, summing to 62 min.", "r²SCAN+rVV10 single point (24 atoms, 60 k-points, spin-polarised): 8.8 min on 32 vCPUs (Intel Xeon).", "r²SCAN+rVV10 relaxation, 4 runs (spin-polarised): from 6.5 min (12 atoms, 48 k-points, 5 steps) to 9.0 min (24 atoms, 24 k-points, 5 steps) on 16 vCPUs (Intel Xeon), summing to 32 min.", "r²SCAN+rVV10 single point with band energies, 3 runs (24 atoms, spin-polarised): from 4.0 min (18 k-points, bands at 13 k-points) to 15 min (60 k-points, bands at 86 k-points) on 16 vCPUs (Intel Xeon), summing to 28 min.", "r²SCAN+rVV10+SOC single point with band energies (24 atoms, 18 k-points, bands at 13 k-points): 20 min on 16 vCPUs (Intel Xeon).", "Together these used 45 vCPU-hours."]}}